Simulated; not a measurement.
{"formula": "LiCrGe2O6", "space_group": "P2_1/c", "property": "relaxed structure and ground state", "method": {"name": "PBE+U (U = 2.8 eV on Cr)", "program": "dft", "in_general": "The crystal is relaxed with density functional theory in a plane-wave PAW code, using PBE+U, with spin. That is PBE, a GGA functional, with Dudarev's U of 2.4 eV on V, 2.8 eV on Cr, 3.9 eV on Mn, 3.5 eV on Fe, 3.32 eV on Co, 6.2 eV on Ni, 4.38 eV on Mo and 6.2 eV on W. DFT starts from a learned potential's guess (PET-MAD or PET-OMat) where that lies near the starting structure, and from the starting structure too where the guess goes far. A few collinear magnetic orders are tried wherever a moment survives, and the relaxation keeps the starting symmetry unless such an order, or an order of the orbitals, lowers it. All this is at 0 K, for perfectly ordered crystals, without zero-point energy, spin–orbit coupling or long-range dispersion forces. Each U acts on the metal's d orbitals, made orthogonal to its neighbours' orbitals. The values are those that Wang et al. use (2021, Sci. Rep. 11, 15496), but we refitted V's, Cr's and Fe's to measured enthalpies, since theirs act on other orbitals and are too strong on these. With a U the d electrons can settle in several states. So where a magnetic ion's electrons have a choice of orbitals, or a magnet has little or no gap, the DFT code searches for the lowest state within the cell. Where its orbitals have less symmetry than the crystal, the atoms are free to follow.", "caveats": ["The reference energies of O₂, F₂, Cl₂ and each metal with a U, and most values of U, were fitted to measured formation enthalpies, which may have included this crystal's."]}, "caution": "Some of these results are doubtful; see the notes after them.", "values": {"volume_Å3_per_atom": 11.29, "density_g_per_cm3": 4.42, "formation_energy_eV_per_atom": -2.131, "band_gap_eV": 2.56, "least_direct_gap_eV": 2.7, "magnetic_order": "ferromagnetic", "net_spin_moment_μB_per_formula_unit": 3.0, "largest_atomic_spin_moment_μB": 2.42}, "structure": {"cell": {"a": 9.648, "b": 8.843, "c": 5.431, "beta": 102.93}, "sites": [["Li", "4e", 0.2463, 0.0089, 0.4648], ["Cr", "4e", 0.2488, 0.6583, 0.4624], ["Ge", "4e", 0.0534, 0.1586, 0.8235], ["Ge", "4e", 0.4528, 0.1562, 0.2243], ["O", "4e", 0.1113, 0.1871, 0.1568], ["O", "4e", 0.134, 0.5046, 0.2438], ["O", "4e", 0.1378, 0.6672, 0.7442], ["O", "4e", 0.3571, 0.6667, 0.1852], ["O", "4e", 0.3812, 0.208, 0.4893], ["O", "4e", 0.3862, 0.5261, 0.6736]], "relaxed_in": "PBE+U (U = 2.8 eV on Cr)", "starting_structure": "a measured one from the Crystallography Open Database", "before_relaxation": {"space_group": "P2_1/c", "cell": {"a": 9.52, "b": 8.719, "c": 5.341, "beta": 103.15}, "sites": [["Li", "4e", 0.2429, 0.0141, 0.4639], ["Cr", "4e", 0.2487, 0.6599, 0.4614], ["Ge", "4e", 0.0542, 0.1584, 0.8246], ["Ge", "4e", 0.4532, 0.1556, 0.2266], ["O", "4e", 0.1129, 0.1891, 0.1577], ["O", "4e", 0.1308, 0.5072, 0.2447], ["O", "4e", 0.1359, 0.6679, 0.7409], ["O", "4e", 0.3573, 0.6675, 0.1841], ["O", "4e", 0.3824, 0.2094, 0.4903], ["O", "4e", 0.3858, 0.5259, 0.6688]]}}, "measured": ["Measured at 295 K: a = 9.520 Å, b = 8.719 Å, c = 5.341 Å and β = 103.15° (Redhammer et al., Acta Crystallographica C, 2008; COD 2016855). The relaxed volume is 4.6% larger. In the measured cell, the relaxed fractional coordinates put every atom within 0.06 Å of its measured place."], "notes_on_the_results": {"notes": ["Relaxed LiCrGe₂O₆: space group P2_1/c, 40 atoms in the primitive cell, 11.29 Å³ per atom, 4.42 g/cm³", "Neighbours: Li has 6 O at 2.05 to 2.45 Å [LiO₆ octahedron, uneven bonds, angles 74 to 114°]. Cr has 6 O at 1.94 to 2.09 Å [CrO₆ octahedron, angles 79 to 99°]. Ge1 and Ge2 have 4 O at 1.73 to 1.80 Å [GeO₄ tetrahedron, angles 100 to 119°]. O1 has 2 Ge at 1.79 Å (124° apart) and 1 Li at 2.45 Å. O2 has 1 Ge at 1.74 Å, 1 Cr at 1.97 Å and 1 Li at 2.05 Å. O3 and O4 have 1 Ge at 1.79 to 1.80 Å, 2 Cr at 2.02 to 2.09 Å and 1 Li at 2.10 Å. O5 has 2 Ge at 1.78 and 1.79 Å (126° apart) and 1 Li at 2.18 Å. O6 has 1 Ge at 1.73 Å, 1 Cr at 1.94 Å (Ge–O–Cr 147°) and 1 Li at 2.32 Å. The shortest Li–Ge distance is 2.92 Å, Li–Cr 3.08 Å, Ge–Ge 3.16 Å, Cr–Cr 3.16 Å and Cr–Ge 3.26 Å.", "Formation energy: −2.131 eV per atom, from bcc Li (space group Im-3m), Cr's fitted energy, Ge (space group Fd-3m) and O₂'s fitted energy.", "Magnetism: undecided, since the lowest states are too close to rank with confidence. One has opposed spins and no net moment, and the results here are for another, which is ferromagnetic, with a net moment of 3.00 μB per formula unit (μ₀M = 0.310 T). The moments within atomic spheres, whose radii are about 0.4 of each atom's shortest bond and so grow with it, are Cr 2.42 μB.", "No state is clearly lower than this one, of those found from 16 collinear starts. On the structure relaxed from parallel spins, rougher runs with fewer k-points give the states these energies in meV per Cr, by the share of Cr–Cr pairs that are opposed: none at 3.16 Å, none at 5.53 Å and all at 5.65 Å, −0.1; parallel, 0; none at 3.16 Å, all at 5.53 Å and all at 5.65 Å, +0.3; none at 3.16 Å, all at 5.53 Å and none at 5.65 Å, +0.4; all at 3.16 Å, all at 5.53 Å and all at 5.65 Å, +3.5. With the full k-points, and relaxed only where that promised a gain, the best other state lies 0.1 meV per Cr lower. That is within these runs' error, and here parallel spins are shown. The gap depends on the order: in PBE+U and on the same k-points, the other state, with opposed spins and no net moment, has a gap that is 0.14 eV wider. In the rougher runs, an opposed order at +1.9 meV per Cr has a gap in PBE+U that is 0.30 eV wider than parallel spins'. The list leaves out further states, from +1.2 up.", "Occupations of the d shells' natural orbitals, out of 1 for each spin, with U = 2.8 eV on Cr: Cr, majority 0.99 × 2, 0.98, 0.32, 0.31 and minority 0.22 × 2, 0.09, 0.08, 0.07.", "Band gap (PBE+U): 2.56 eV, indirect, from a point near k = (0.5, 0.42, 0) to a point near k = (0.41, 0.01, −0.41). Both edges belong to the majority spin. The least direct gap within one spin is 2.70 eV, at a point near k = (0.38, 0.12, −0.37). Here k is in the reciprocal axes of the conventional cell."]}, "run_times": {"this_calculation": ["PBE+U single point, 7 runs (40 atoms, spin-polarised): from 17 s (16 k-points, light settings) to 55 s (24 k-points) on 4 vCPUs (Intel Xeon), summing to 4.2 min.", "PBE+U single point, 15 runs (spin-polarised): from 9 s (40 atoms, 16 k-points, light settings) to 96 s (40 atoms, 96 k-points) on 16 vCPUs, summing to 7.6 min.", "PBE+U relaxation (40 atoms, 24 k-points, spin-polarised, 6 steps): 33 s on 16 vCPUs (Intel Xeon).", "PBE+U single point (40 atoms, 16 k-points, light settings): 3.3 min on 4 vCPUs (Intel Xeon).", "PBE+U single point with band energies, 3 runs (40 atoms, 96 k-points, spin-polarised): from 43 s (bands at 23 k-points) to 1.7 min (bands at 68 k-points) on 16 vCPUs, summing to 3.5 min.", "Together these used 3.6 vCPU-hours."]}}